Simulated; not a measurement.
{"step": "Mo(C2H5)Cl4* + H* → MoCl4* + C2H6*", "face": "Mo(110)", "about": "Part of a network of reactions for the thermal atomic layer deposition of Mo on itself. The slab was cut from the crystal at rev-vdW-DF2's lattice (a = 3.149 Å), and is 6.7 Å thick, with its lowest 50% of atoms held. In rev-vdW-DF2's tests of this slab with Cl, CO and an adatom, a finer k-mesh than the energies' moved an energy of adsorption by up to 0.03 eV (1.5%), a wider cell (where the site was the same) by 0.02 eV (0.8%), and more held layers by 0.02 eV (0.9%), where the percentages are of those energies' mean size. ", "method": "Plane-wave PAW DFT in our DFT code. rev-vdW-DF2 made the structures and vibrations, from starts that learned potentials proposed, and r²SCAN+rVV10, optB88-vdW and RPBE are single points on those structures. optB88-vdW is close kin to rev-vdW-DF2, so their agreement shows little, and RPBE has no dispersion, so it binds large fragments too weakly. A star marks what is adsorbed. Each fragment is alone in its cell on a clean face, where a film that grows is crowded and rough. Energies are electronic, with no zero-point energy unless they say so. The slab is Mo64, with its lowest 32 atoms held, in a cell of 1.12 nm² by 25 Å, with a dipole correction. Its k-mesh is 2×2 shifted for structures and 3×3 for energies, which are extrapolated from a Gaussian smearing of 0.2 eV. Each energy had a search for lower electronic states. rev-vdW-DF2's also tested for a magnet, and the other methods have spin only where it found one. Wavenumbers are with the slab held still, so by the reduced mass the stretch of a bond to one of its atoms is too low, by up to about half where that atom is much the lighter. Reactants and products are each at their lowest found, and apart, from runs that aren't among those timed here. For a metal complex that any cycle doses, a whole silane, H2, O2, O3 and N2O, that is only among the forms in which it lands from the gas. Atoms count as bonded within 1.22 times the sum of their covalent radii plus 0.1 Å, and hollows of different stacking aren't told apart.", "search": "The learned potential PET-MAD began 36 scans and 80 guesses with the bonds half made, and refined the lowest. Another learned potential climbed from 32 copies of the lowest tops. DFT tried 2 of the lowest paths, and a lower one may exist. Moves between sites and conformers are taken to be faster than the step. One calculator jumped between all these structures, which is the likely cause of any warning on its trajectory's energy.", "known_errors": ["Against 15 barriers of small molecules on Ru, Rh, Ir and NiAl, derived from measurements (three are those of functionals that match molecular beams, one of them RPBE), the mean absolute error was 0.41 eV (46% of the mean size) in rev-vdW-DF2, 0.50 (55%) in r²SCAN+rVV10, 0.35 (39%) in optB88-vdW and 0.16 (18%) in RPBE. On average rev-vdW-DF2 put the 7 from the gas 0.56 eV (77%) too low, the 5 splittings on the surface 0.29 eV (31%) too low and the 3 recombinations 0.28 eV (22%) too high. In rev-vdW-DF2, 29 differences between them of over 0.2 eV (0.87 on average) were 58% off, and 86% had the right sign. So rev-vdW-DF2 missed our pass mark (0.2 eV and 25%, with differences under 50% off and 85% right in sign). RPBE met it. Trends between faces are barely tested. No measured case had a halogen, a precursor or a large ligand, or was on Mo or a silicide.", "In all 26 whole reactions that were checked against tabulated enthalpies (of metal halides, carbonyls and RuO₄), all four methods put the way from the gaseous precursor to the film too far uphill, by a mean 1.6 to 1.9 eV a molecule (47% to 57% of the mean size). Their spread doesn't show this error, and how it's shared among the steps is unknown.", "A random 162 steps were searched again on PET-MAD alone, about three times as hard and from another seed. In rev-vdW-DF2 its top was over 0.1 eV lower (about 14% of a typical barrier) in 24, and that much higher in 11. Only 10 of the lower ones were converged saddles that lead to the products, and those were at most 0.5 eV lower.", "As a test of the program alone, VASP made r²SCAN+rVV10 single points on the same structures for 1099 steps of smaller fragments without spin. Its barriers differed from our DFT code's by a mean 0.004 eV (0.6% of their mean size), and by at most 0.03."], "outcome": "On the lowest proposed path DFT couldn't converge this step's saddle, so the barrier is only an estimate, which may be too high or too low. The top is no stationary point: DFT relaxed it with its reacting coordinates held where PET-MAD's path was highest, and with springs on any other bond within the adsorbate that was about to part. ", "in_rev-vdW-DF2": {"apart": {"H*": "H to 3 Mo", "MoCl4*": "Mo to 4 Mo; Cl to 1 Mo (×2); Cl to 3 Mo (×2)", "C2H6*": "no bond to the slab"}, "at_the_top": {"bonds_to_the_slab_Å": {"Mo1–Mo(s)": [2.5, 2.63, 2.88, 2.91], "Cl9–Mo(s)": [2.6, 2.61, 2.77], "Cl10–Mo(s)": [2.6, 2.6, 2.88], "Cl11–Mo(s)": [2.5, 2.55, 2.6], "Cl12–Mo(s)": [2.69, 2.7, 2.7], "H13–Mo(s)": [1.94, 1.99]}, "own_bonds_Å": {"C2–C5": 1.51, "Mo1–Cl9": 2.55, "Mo1–Cl10": 2.86, "Mo1–Cl11": 2.87, "Mo1–Cl12": 2.58}, "bader_charge_e": -2.38, "bader_charges_e": {"Mo1": 0.62, "C2": -0.2, "C5": 0.0, "Cl9": -0.59, "Cl10": -0.62, "Cl11": -0.6, "Cl12": -0.6}, "work_function_eV": {"clean": 4.84, "with_it": 4.25}, "d_band_centre_of_the_bonded_atoms_when_clean_eV": -0.21, "largest_move_of_a_slab_atom_Å": 0.13, "wavenumbers_cm-1": "151i 109i 46i 50 67 88 95 103 123 136 147 158 167 172 178 188 196 202 220 235 291 464 616 831 840 872 961 1028 1184 1313 1343 1400 1417 1434 2858 2898 2966 3009 3105", "structure_Å": "Mo1 0.00 0.00 1.97; C2 1.34 -2.01 3.33; H3 2.40 -1.78 3.25; H4 1.11 -3.04 3.03; C5 0.68 -1.59 4.62; H6 0.77 -0.50 4.81; H7 -0.39 -1.86 4.65; H8 1.15 -2.07 5.50; Cl9 2.43 0.74 2.16; Cl10 -2.84 0.32 2.11; Cl11 -1.20 -2.61 1.93; Cl12 -0.39 2.54 2.18; H13 1.68 -2.69 1.27; Mo(s) -0.82 -1.17 -0.08; Mo(s) -1.67 1.44 0.08; Mo(s) 1.93 -1.07 0.13; Mo(s) 1.04 1.54 0.11; Mo(s) 3.79 1.45 0.05; Mo(s) -3.58 -1.05 0.03; Mo(s) -4.49 1.52 0.07; Mo(s) 0.15 -3.74 0.09; Mo(s) -2.63 -3.61 0.00; Mo(s) 0.10 4.08 0.02; Mo(s) 2.84 -3.64 0.03"}}, "notes": ["Mo(C2H5)Cl4* has no energy, as it relaxed to Mo(C2H5)* + 4 Cl*.", "Past the top further bonds part, to give MoCl2* + C2H6* + 2 Cl*, so the path doesn't end at the equation's products, and any backward rate follows only from detailed balance."], "run_times": ["a search for a fragment's poses with the learned potential PET-MAD (76 atoms): 643 s on 16 vCPUs (Intel Xeon).", "a search for a step's saddles with the learned potential PET-MAD (77 atoms): 2,210 s on 16 vCPUs (AMD EPYC).", "rev-vdW-DF2 search for a saddle and its ends in our DFT code, with the learned potential PET-MAD choosing the steps (77 atoms): 4,030 s on 16 vCPUs (AMD EPYC).", "rev-vdW-DF2 relaxation of a slab in our DFT code (64 atoms): 29 s on 16 vCPUs (AMD EPYC).", "rev-vdW-DF2 single point on a slab in our DFT code, with a search for lower electronic states, 3 runs (64 to 77 atoms): 20 to 321 s each on 16 vCPUs (AMD EPYC).", "r²SCAN+rVV10 single point on a slab in our DFT code, with a search for lower electronic states, 2 runs (64 to 77 atoms): 166 to 417 s each on 16 vCPUs (AMD EPYC, Intel Xeon).", "optB88-vdW single point on a slab in our DFT code, with a search for lower electronic states, 2 runs (64 to 77 atoms): 41 to 106 s each on 16 vCPUs (AMD EPYC, Intel Xeon).", "RPBE single point on a slab in our DFT code, with a search for lower electronic states, 2 runs (64 to 77 atoms): 45 to 67 s each on 16 vCPUs (AMD EPYC, Intel Xeon).", "searches for saddles and their ends with a learned potential, and not DFT (77 atoms): 32 s on one shared H100.", "rev-vdW-DF2 force constants of an adsorbate by finite differences in our DFT code, 3 runs (77 atoms): 395 to 567 s each on 16 vCPUs (AMD EPYC)."]}